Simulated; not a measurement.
{"formula": "Cs2AgNbSe4", "space_group": "Fddd", "property": "core-level shift in X-ray photoemission", "of": {"line": "Cs 3d", "reference": "caesium, in space group 229"}, "method": {"name": "r²SCAN without spin–orbit coupling, with a core electron taken out of one atom in a supercell of 48 atoms, and the valence electrons relaxed (ΔSCF). Our own script subtracts the reference crystal's result", "program": "VASP 6.6.1, with our DFT code and pydefect 0.10.1 for a charged supercell's images", "known_error": "In our tests on 31 lines of mostly covalent crystals with a gap and no oxygen or halogen, it missed the measured shifts by 0.3 eV on average, usually too high, and by about 0.9 in diamond, AlN and ZnS, while in ionic oxides most shifts were about 1 eV too high."}, "notes": ["The hole leaves the supercell charged. The screening part includes a correction of +0.39 eV for its periodic images, with the electrons' permittivity of 3.9 to 5.1 that our DFT code gives in r²SCAN.", "Counted from the valence band's top, as the known error's measurements of such crystals are too, a shift tells as much of that top as of the atom's charge. Counted from the Fermi level, as most spectra are, the line would lie higher by up to that top's real distance from the conduction band. The top is r²SCAN's, whose error differs between kinds of state, so a small shift between two crystals with unlike tops may be the functional's.", "A positive shift is a higher binding energy than the reference's. The initial-state part is from the level's depth in the ground state, and the screening part is positive where the hole is screened less well than in the reference. Satellites, vibrations and surfaces are left out.", "The level's depth is from the crystal's own cell, and the screening part from two runs of the supercell with the same settings, with the hole and without. There the hole's atom is a species of its own, and the others may have softer PAW files.", "The reference was calculated at its measured structure.", "The remaining notes are on the crystal's structure and ground state.", "r²SCAN+rVV10 puts Cu's and Ag's filled d levels too high, so such a compound's gap is typically 0.6 to 1.1 eV too narrow, and can close."], "structure": {"origin_choice": 2, "cell": {"a": 6.097, "b": 14.423, "c": 25.071}, "sites": [["Cs", "16g", 0.125, 0.125, 0.4442], ["Ag", "8a", 0.125, 0.125, 0.125], ["Nb", "8b", 0.125, 0.125, 0.625], ["Se", "32h", 0.0965, 0.2761, 0.9316]], "relaxed_in": "r²SCAN+rVV10", "starting_structure": "a measured one from the Crystallography Open Database"}, "values": {"binding_energy_from_the_valence_band_top_eV": 724.27, "binding_energy_shift_eV": -2.33, "initial_state_part_eV": -3.36, "screening_part_eV": 1.02, "counted_from": "the valence band's top", "reference_counted_from": "the Fermi level"}, "ground_state": {"method": "r²SCAN+rVV10", "program": "our DFT code", "energy_above_hull_meV_per_atom": 0, "magnetic_order": "none"}, "run_times": {"this_property": ["Our DFT code, r²SCAN DFPT permittivity and Born charges with their ground state (16 atoms, 40 k-points, further k-points of its own for the field's response): 28 s on 16 vCPUs (AMD EPYC).", "pydefect, image-charge correction: 2 s on 4 vCPUs (AMD EPYC).", "Its runs, timed or not, include those on its reference."]}}